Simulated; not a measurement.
{"material": "amorphous Si₇₅Al₂₅ oxide", "family": "silicate glasses and oxynitrides", "design": {"base": "Si", "second": "Al", "second_percent": 25, "third": null, "third_percent": 0, "fourth": null, "fourth_percent": 0, "nitrogen": 0}, "nominal_atomic_percent": {"Al": 8.7, "O": 65.22, "Si": 26.09}, "method": "One cell of this glass, which learned potentials quenched from the melt and DFT then relaxed. One cell's values scatter about the glass's. Springs kept the hot anions from pairing. So fast a quench leaves more disorder than a real glass has, and the composition may really crystallise or unmix. VASP then calculated the cells in r²SCAN+rVV10 at one k-point, without spin. A learned potential proposes how the ions follow a strain or a field, and directions in which it slides are pinned. That can leave one cell's modulus a fifth too high. The moduli are Voigt's averages, an upper bound. Neighbours are counted within 1.32 times the cation's usual distance to its three nearest anions, and their means are over the cations. The mean bond length averages each kind of bond's median. The formation energy is from the elements' crystals and molecules, with no correction. The electrons' responses are plain r²SCAN's. The spectrum is of independent electrons on a finer mesh, with the empty bands raised by HSE06's shift. Tauc's line is fitted where α is 30,000 to 200,000 per cm, and no gap is given where it ends well below the cells' lowest transitions. The index is at 633 nm, from ε∞ in a finite field, with that spectrum's dispersion.", "check_against_measurements": {"summary": "Against measurements on dense films and bulk glasses of oxides and oxynitrides, this method's mean error, and its root-mean-square error in a change, were: density 1% low and 5% (45 cases); Young's modulus 18% low and 21% (29 cases); index 1% high and 3% (34 cases); dielectric constant κ 3% low and 37% (76 cases); Tauc gap 13% low and 23% (31 cases, and 1 with no value). Over amorphous materials of all sorts, they were 1% high and 2% for 50 bond lengths, and 1% high and 13% for 53 coordination numbers. No formation energy or thermal conductivity was compared.", "properties": {"density": {"bar": "met", "least_change_taken_as_resolved": "12%"}, "Young's modulus": {"bar": "missed, with an error in a change of 21% (23% among films), against a bar of 11% and 64% for predicting no change", "least_change_taken_as_resolved": "26%"}, "refractive index": {"bar": "missed, with an error in a change of 4.1% among films, against a bar of 3.5% and 19% for predicting no change", "least_change_taken_as_resolved": "7%"}, "dielectric constant κ": {"bar": "missed, with an error in a change of 37% (45% among films), against a bar of 15% and 90% for predicting no change", "least_change_taken_as_resolved": "57%"}, "Tauc gap": {"bar": "missed, with an error in a change of 23%, against a bar of 9% and 39% for predicting no change", "least_change_taken_as_resolved": "26%"}, "mean bond length": {"bar": "missed, with an error in a change of 2.7% among films, against a bar of 2% and 22% for predicting no change", "least_change_taken_as_resolved": "4%"}, "mean coordination number": {"bar": "missed, with an error in a change of 13% (15% among films), against a bar of 10% and 69% for predicting no change", "least_change_taken_as_resolved": "17%"}}}, "atoms_in_the_cell": {"Al": 8, "O": 64, "Si": 26}, "density_g_per_cm3": 2.242, "youngs_modulus_gpa": 64.098, "mean_coordination": 3.971, "mean_bond_length_angstrom": 1.638, "formation_energy_ev_per_atom": -3.0, "static_dielectric_constant": 4.404, "refractive_index": 1.474, "tauc_gap_ev": 7.079, "bulk_modulus_gpa": 40.469, "shear_modulus_gpa": 25.929, "electronic_dielectric_constant": 2.149, "hse06_gap_between_levels_at_gamma_ev": 6.216, "failures": [], "structure_from_the_learned_potential": {"cubic_cell_side_angstrom": 11.359, "positions_angstrom": {"Al": [[3.377, 3.73, 0.079], [11.02, 8.155, 0.404], [2.182, 8.737, 1.123], [4.405, 2.486, 4.21], [11.254, 4.085, 4.407], [8.723, 7.47, 3.663], [6.927, 6.121, 9.673], [3.363, 0.469, 6.431]], "O": [[7.754, 10.577, 4.668], [9.889, 11.271, 8.875], [6.395, 9.408, 6.709], [4.894, 3.418, 0.76], [10.08, 6.869, 1.04], [5.753, 2.672, 3.196], [8.261, 2.052, 8.704], [4.509, 7.698, 7.492], [3.429, 7.762, 1.748], [5.316, 9.596, 4.363], [5.377, 9.624, 9.117], [0.503, 8.756, 1.957], [7.671, 7.453, 8.856], [2.534, 0.537, 9.451], [9.441, 0.5, 3.063], [3.962, 10.36, 7.078], [10.27, 9.354, 10.808], [6.07, 3.136, 7.718], [1.009, 4.702, 3.317], [7.752, 6.139, 0.025], [7.231, 4.082, 1.559], [2.723, 6.741, 9.109], [1.328, 7.548, 11.282], [1.784, 0.241, 5.753], [0.156, 2.646, 10.322], [0.694, 0.509, 3.308], [10.57, 2.579, 4.094], [7.95, 6.343, 2.651], [7.578, 4.584, 9.269], [8.538, 3.935, 6.932], [9.43, 9.234, 3.044], [0.526, 0.317, 11.228], [2.836, 2.784, 3.577], [9.995, 8.777, 8.226], [6.656, 1.48, 1.077], [2.459, 10.032, 0.05], [7.457, 11.16, 9.76], [5.103, 0.921, 9.548], [10.868, 4.735, 5.888], [5.566, 6.253, 1.428], [5.629, 10.567, 0.139], [9.933, 4.514, 11.077], [10.889, 2.069, 1.539], [3.39, 3.03, 9.872], [0.449, 9.583, 4.467], [4.34, 0.745, 4.901], [5.238, 6.249, 9.617], [3.715, 1.991, 7.549], [0.83, 10.001, 9.223], [10.655, 4.286, 8.463], [3.459, 5.221, 2.66], [9.355, 1.256, 10.988], [1.015, 5.119, 10.258], [9.524, 6.39, 7.283], [2.077, 3.51, 1.167], [10.463, 7.272, 3.929], [7.505, 8.015, 4.74], [7.393, 10.491, 2.064], [2.824, 10.327, 3.664], [4.916, 0.017, 2.461], [4.551, 3.486, 5.581], [3.253, 5.671, 0.11], [4.07, 4.947, 7.669], [9.931, 6.76, 9.861]], "Si": [[10.759, 1.438, 3.012], [9.223, 7.393, 8.5], [6.167, 11.345, 1.434], [5.022, 9.256, 7.577], [8.715, 0.784, 9.574], [4.626, 3.517, 7.133], [1.435, 10.899, 4.36], [6.748, 9.357, 5.144], [11.103, 4.151, 9.988], [6.099, 2.906, 1.663], [11.015, 8.68, 3.407], [9.892, 4.821, 7.13], [9.427, 6.027, 11.218], [5.883, 10.903, 9.944], [8.491, 10.615, 3.229], [4.373, 10.792, 3.848], [10.567, 9.858, 9.29], [3.963, 6.272, 1.568], [7.604, 3.428, 8.17], [7.067, 5.676, 1.535], [1.625, 10.891, 10.337], [2.043, 6.307, 10.483], [2.312, 4.006, 2.682], [10.9, 1.578, 0.011], [4.179, 6.406, 8.432], [3.69, 1.619, 9.223]]}}, "structure_relaxed_by_dft": {"cubic_cell_side_angstrom": 11.342, "positions_angstrom": {"Al": [[3.382, 3.734, 0.061], [10.997, 8.15, 0.402], [2.174, 8.723, 1.133], [4.386, 2.477, 4.193], [11.252, 4.087, 4.404], [8.713, 7.454, 3.666], [6.913, 6.129, 9.661], [3.36, 0.474, 6.423]], "O": [[7.74, 10.57, 4.668], [9.884, 11.268, 8.852], [6.387, 9.408, 6.711], [4.893, 3.404, 0.742], [10.067, 6.863, 1.045], [5.739, 2.669, 3.187], [8.238, 2.059, 8.709], [4.497, 7.687, 7.47], [3.411, 7.743, 1.766], [5.309, 9.582, 4.363], [5.352, 9.602, 9.11], [0.5, 8.749, 1.957], [7.658, 7.458, 8.844], [2.535, 0.545, 9.451], [9.42, 0.511, 3.057], [3.949, 10.346, 7.063], [10.255, 9.354, 10.788], [6.059, 3.138, 7.684], [0.999, 4.69, 3.285], [7.739, 6.131, 0.02], [7.228, 4.074, 1.548], [2.71, 6.739, 9.093], [1.322, 7.547, 11.267], [1.779, 0.252, 5.751], [0.155, 2.629, 10.304], [0.683, 0.501, 3.3], [10.562, 2.584, 4.104], [7.928, 6.347, 2.644], [7.559, 4.596, 9.241], [8.529, 3.928, 6.911], [9.42, 9.218, 3.057], [0.532, 0.308, 11.232], [2.816, 2.752, 3.551], [9.992, 8.766, 8.205], [6.655, 1.469, 1.074], [2.472, 10.011, 0.057], [7.452, 11.127, 9.737], [5.105, 0.919, 9.532], [10.893, 4.719, 5.898], [5.553, 6.235, 1.41], [5.622, 10.537, 0.141], [9.921, 4.504, 11.076], [10.875, 2.081, 1.544], [3.398, 3.043, 9.834], [0.449, 9.563, 4.476], [4.335, 0.747, 4.894], [5.223, 6.246, 9.605], [3.715, 1.981, 7.531], [0.842, 9.99, 9.208], [10.624, 4.273, 8.463], [3.462, 5.184, 2.647], [9.342, 1.239, 10.982], [1.015, 5.109, 10.242], [9.508, 6.378, 7.27], [2.076, 3.494, 1.138], [10.453, 7.244, 3.929], [7.503, 8.002, 4.749], [7.386, 10.46, 2.063], [2.815, 10.31, 3.658], [4.908, 0.016, 2.457], [4.503, 3.483, 5.561], [3.244, 5.667, 0.107], [4.05, 4.943, 7.653], [9.918, 6.752, 9.85]], "Si": [[10.74, 1.444, 3.014], [9.211, 7.386, 8.485], [6.163, 11.316, 1.433], [5.007, 9.244, 7.567], [8.702, 0.783, 9.561], [4.606, 3.513, 7.114], [1.427, 10.885, 4.36], [6.741, 9.346, 5.146], [11.087, 4.138, 9.984], [6.097, 2.896, 1.653], [11.005, 8.66, 3.413], [9.886, 4.811, 7.12], [9.413, 6.019, 11.208], [5.877, 10.878, 9.93], [8.481, 10.601, 3.23], [4.365, 10.776, 3.844], [10.559, 9.853, 9.268], [3.952, 6.256, 1.568], [7.589, 3.429, 8.153], [7.056, 5.669, 1.525], [1.631, 10.873, 10.333], [2.032, 6.303, 10.467], [2.302, 3.981, 2.657], [10.886, 1.57, 0.023], [4.165, 6.4, 8.415], [3.693, 1.619, 9.207]]}}, "run_times": ["melt and quench on the learned potential PET-MAD-S 1.6, 6 runs (98 to 103 atoms): 2,923 to 7,748 s each on 4 vCPUs (AMD EPYC, Intel Xeon).", "r²SCAN+rVV10 relaxation in VASP, 6 runs (98 to 103 atoms): 267 to 566 s each on 16 vCPUs (AMD EPYC, Intel Xeon).", "r²SCAN response to a field in VASP, 4 runs (98 to 103 atoms): 607 to 1,367 s each on 16 vCPUs (AMD EPYC, Intel Xeon).", "r²SCAN+rVV10 force constants in VASP, 4 runs (98 to 103 atoms): 367 to 685 s each on 16 vCPUs (AMD EPYC, Intel Xeon).", "r²SCAN+rVV10 elastic constants in VASP, 6 runs (98 to 103 atoms): 720 to 967 s each on 16 vCPUs (AMD EPYC, Intel Xeon).", "HSE06 levels in VASP, 4 runs (98 to 103 atoms): 103 to 163 s each on 16 vCPUs (AMD EPYC, Intel Xeon).", "r²SCAN optical spectrum in VASP, 4 runs (98 to 103 atoms): 388 to 460 s each on 16 vCPUs (Intel Xeon).", "r²SCAN response to a field in VASP (again, by damped steps, as the Born charges had missed their sum rule), 3 runs (98 to 103 atoms): 892 to 2,773 s each on 16 vCPUs (AMD EPYC, Intel Xeon)."]}